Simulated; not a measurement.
{"formula": "C10H24Br3HgN", "space_group": "P-1", "property": "band gap", "method": {"name": "HSE06, without phonons or spin–orbit coupling, but for the values that name the coupling", "program": "dft", "known_error": ""}, "notes": ["The change that spin–orbit coupling makes to the gap is from HSE06 made self-consistent with it."], "structure": {"cell": {"a": 7.531, "b": 10.253, "c": 11.19, "alpha": 75.94, "beta": 70.35, "gamma": 84.98}, "sites": [["N", "2i", 0.07, 0.1849, 0.1988], ["H", "2i", -0.0017, 0.7905, 0.2589], ["H", "2i", -0.0012, 0.3399, 0.2996], ["H", "2i", 0.054, 0.3933, 0.8387], ["H", "2i", 0.0452, 0.9742, 0.6428], ["H", "2i", 0.0907, 0.6549, 0.8692], ["H", "2i", 0.0838, 0.1533, 0.9491], ["H", "2i", 0.0321, 0.1482, 0.4722], ["H", "2i", 0.1172, 0.9666, 0.7777], ["H", "2i", 0.1386, 0.6479, 0.2899], ["H", "2i", 0.1562, 0.8449, 0.9531], ["H", "2i", 0.148, 0.3441, 0.0335], ["H", "2i", 0.1868, 0.6088, 0.0693], ["H", "2i", 0.2054, 0.2688, 0.4369], ["H", "2i", 0.1877, 0.0377, 0.0936], ["H", "2i", 0.2424, 0.7898, 0.168], ["H", "2i", 0.2572, 0.7757, 0.5899], ["H", "2i", 0.2385, 0.3323, 0.2081], ["H", "2i", 0.2466, 0.0207, 0.2355], ["H", "2i", 0.3313, 0.7699, 0.7252], ["H", "2i", 0.2701, 0.1203, 0.3793], ["H", "2i", 0.3782, 0.9124, 0.5944], ["H", "2i", 0.4137, 0.2332, 0.9815], ["H", "2i", 0.4708, 0.2149, 0.126], ["H", "2i", 0.4784, 0.9158, 0.9572], ["Hg", "2i", 0.4609, 0.3887, 0.6708], ["C", "2i", 0.0302, 0.7826, 0.0052], ["C", "2i", 0.0238, 0.281, 0.0867], ["C", "2i", 0.0697, 0.672, 0.1128], ["C", "2i", 0.0948, 0.9061, 0.7164], ["C", "2i", 0.115, 0.7286, 0.2128], ["C", "2i", 0.1182, 0.2718, 0.2755], ["C", "2i", 0.1586, 0.1957, 0.3974], ["C", "2i", 0.2333, 0.0931, 0.1498], ["C", "2i", 0.2739, 0.8351, 0.654], ["C", "2i", 0.4188, 0.1625, 0.0704], ["Br", "2i", 0.2267, 0.508, 0.5338], ["Br", "2i", 0.4441, 0.5127, 0.8479], ["Br", "2i", 0.4385, 0.1323, 0.7145]], "relaxed_in": "r²SCAN+rVV10", "starting_structure": "a measured one from the Crystallography Open Database"}, "values": {"band_gap_eV": 3.98, "gap_type": "direct", "valence_top_at": "Γ", "conduction_bottom_at": "Γ", "least_direct_gap_eV": 3.98, "band_gap_with_spin_orbit_eV": 3.9, "least_direct_gap_with_spin_orbit_eV": 3.9}, "ground_state": {"method": "r²SCAN+rVV10", "program": "dft", "energy_above_hull_meV_per_atom": 62, "band_gap_eV": 3.19, "band_gap_with_spin_orbit_eV": 3.12, "magnetic_order": "none"}, "run_times": {"this_property": ["HSE06 single point with band energies (78 atoms, 12 k-points, bands at 6 k-points): 34 s on 32 vCPUs (AMD EPYC).", "HSE06 single point (78 atoms, 6 k-points): 27 s on 16 vCPUs (Intel Xeon).", "HSE06+SOC single point (78 atoms, 6 k-points): 44 s on 32 vCPUs (AMD EPYC).", "Together these used 49 vCPU-minutes."]}}